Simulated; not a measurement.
{"formula": "Zr10RhSb5", "space_group": "I422", "property": "Mössbauer parameters", "of": {"nucleus": "121Sb"}, "method": {"name": "r²SCAN", "program": "dft", "known_error": "In our tests its isomer shifts missed 16 measured ones by 0.5 mm/s on average, and its quadrupole couplings missed 83 measured ones of various elements, three of them Sb's, by 10% in the median."}, "notes": ["The parameters are for atoms at rest. Velocities are for the γ ray of 37.13 keV. The coupling is eQVzz, for the ground level's tabulated quadrupole moment Q of −543 mb (Stone, IAEA, INDC(NDS)-0833, 2021). A site's number counts its element's sites in the structure's order.", "The isomer shift is against InSb, from the density at the nucleus by a straight line that is fitted to the measured shifts of 16 sites. In our tests that line put InSb itself at +0.47 mm/s, and not at zero. How well it ranks similar crystals hasn't been tested.", "Spin–orbit coupling is left out, which can move the gradients at and beside Sb. In our tests it moved some heavy elements' by next to nothing, and Bi's in Bi₂Se₃ by over half.", "Where the asymmetry is near 1, the signs and Vzz's axis say little."], "values": {"sites": {"Sb1": {"isomer_shift_mm_per_s": 2.55, "quadrupole_coupling_mm_per_s": -4.34, "Vzz_1e21_V_per_m2": 9.9, "asymmetry": 0, "Vzz_axis": "along c (towards a neighbouring Rh)"}, "Sb2": {"isomer_shift_mm_per_s": 2.23, "quadrupole_coupling_mm_per_s": -5.31, "Vzz_1e21_V_per_m2": 12.1, "asymmetry": 0.87, "Vzz_axis": "at 62° to its shortest bond (to Zr)"}}, "mean_isomer_shift_mm_per_s": 2.3}, "structure": {"cell": {"a": 11.167, "c": 5.575}, "sites": [["Zr", "4c", 0, 0.5, 0], ["Zr", "16k", 0.077, 0.2166, 0.7545], ["Rh", "2a", 0, 0, 0], ["Sb", "2b", 0, 0, 0.5], ["Sb", "8j", 0.3369, 0.8369, 0.25]], "relaxed_in": "r²SCAN", "starting_structure": "a calculated one, made by putting other elements into a structure from the Materials Project or the Crystallography Open Database and relaxing it with the learned potential PET-OMat"}, "ground_state": {"method": "r²SCAN", "program": "dft", "energy_above_hull_meV_per_atom": 11, "magnetic_order": "none"}, "notes_on_the_results": {"notes": ["By Löwdin's projections, Sb1's valence shell holds 1.42 s and 3.63 p electrons, of which the p orbital along the axis of Vzz holds 1.16 electrons, and the two across it 1.23 each on average; Sb2's valence shell holds 1.47 s and 3.75 p electrons, of which the p orbital along the axis of Vzz holds 1.22 electrons, and the two across it 1.27 each on average. These counts move charge from anions to cations, so they compare only between sites with like neighbours, and to about 0.03 electron. In our tests an imbalance of under 0.2 electron followed the gradient poorly. In a few test crystals an s electron was worth about −19 mm/s of shift, and a p electron +1."]}, "run_times": {"this_property": ["r²SCAN single point with electric field gradients, 2 runs (16 atoms): 24 s (320 k-points) and 38 s (648 k-points) on 16 vCPUs (Intel Xeon).", "r²SCAN single point (16 atoms, 320 k-points): 23 s on 16 vCPUs (Intel Xeon).", "Together these used 23 vCPU-minutes."]}}